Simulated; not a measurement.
{"formula": "Tb3Tl5", "space_group": "Cmcm", "property": "optical response and colour of a metal", "method": {"name": "r²SCAN", "program": "our DFT code", "known_error": "In our tests on 21 metals, its reflectance near 633 nm missed the measured one by 4 percentage points in the median, but by 19 to 28 in copper, TiN and AuAl₂, and in an earlier test by 38 in VN."}, "notes": ["The spectrum is that of independent particles, without local fields or spin–orbit coupling. The free electrons' damping isn't calculated, but taken as 0.1 eV. The transitions between bands are smeared by 0.1 eV, and their lifetimes, which would smooth peaks and dips, are left out.", "A reflectance is a flat surface's at normal incidence, and the colour is that of its mirror reflection in daylight. They and ε are means over polarisations. The film is free-standing and has that mean ε, and the sunlight is AM1.5G. The sphere is far smaller than the wavelength, and a value for a range is a mean over photon energy.", "The 4f electrons of Tb are held in the core, so every transition from or to them is missing.", "The lowest plasmon is taken as the first energy at which ε₁ rises through zero with an ε₂ under 2, or under 5 if that zero is sharp. The strongest peak of energy loss can lie far higher. Over 8 eV ε₁ often grazes zero, so the plasmon can be many eV wide, and another zero could have counted. Its energy hasn't been tested against measurement.", "The remaining notes are on the crystal's structure and ground state.", "Tb is calculated as trivalent, with its 4f electrons held in the core, so their moment and levels are left out. Its PAW file is pslibrary's, regenerated with an added f projector that was set by agreement with VASP.", "The ground state's values with spin–orbit coupling are our DFT code's without it, plus the changes that VASP finds in r²SCAN, since our DFT code can't add it with our PAW files that hold 4f electrons in the core."], "structure": {"cell": {"a": 10.028, "b": 8.118, "c": 10.469}, "sites": [["Tb", "4c", 0, 0.1184, 0.25], ["Tb", "8e", 0.2954, 0, 0], ["Tl", "4c", 0, 0.505, 0.25], ["Tl", "8f", 0, 0.1956, 0.5389], ["Tl", "8g", 0.22, 0.7928, 0.25]], "relaxed_in": "r²SCAN", "starting_structure": "a calculated one from the Materials Project"}, "values": {"unscreened_plasma_energy_of_free_electrons_eV": 3.2, "least_unscreened_plasma_energy_over_polarisations_eV": 3.03, "polarisation_of_plasmon_and_onset": "none, as they are those of the mean ε", "lowest_plasmon_eV": 11.28, "interband_onset_eV": null, "reflectance_percent": {"450 nm": 57, "550 nm": 58, "633 nm": 61, "650 nm": 61}, "permittivity_at_633_nm": {"ε1": -5.4, "ε2": 22}, "interband_ε2": {"0.5 eV": 76, "0.75 eV": 50, "1 eV": 44, "1.25 eV": 34, "1.5 eV": 29, "2 eV": 21, "3 eV": 14, "5 eV": 7.1}, "plasmonic_quality_−ε1/ε2_at_633_nm": 0.25, "colour_CIELAB": {"L*": 81, "a*": 1, "b*": 2, "C*": 2}, "sunlight_absorbed_by_an_opaque_piece_percent": 38, "daylight_through_a_10_nm_film_percent": 22, "width_of_hyperbolic_range_eV": 0.0, "absorption_of_a_small_sphere_in_water_um2_per_um3": {"400 to 700 nm": 15, "700 to 1350 nm": 4.3}, "mean_interband_ε2_from_800_to_2500_nm": 44}, "ground_state": {"method": "r²SCAN", "program": "our DFT code", "energy_above_hull_meV_per_atom": 0, "magnetic_order_without_4f_moments": "none"}, "notes_on_the_results": {"notes": ["The free electrons' plasma energy is 3.20 eV (3.3 along a, 3.0 along b and 3.2 along c). With the transitions between bands, the lowest plasmon lies at 11.28 eV, where the mean ε₁ rises through zero and ε₂, with the free electrons' part, is 0.48.", "The mean ε₂ of the transitions between bands is already over 1 at 0.3 eV, the lowest energy that is looked at, so no onset is given. A clear window, in which it stays under 1 just above the plasmon, is looked for only where the plasmon lies under 5 eV.", "At 633 nm, depending on the polarisation, it reflects 60% along a, 64% along b and 58% along c, a contrast of 6 points.", "The absorption of a small sphere of it in water has no strong, clear peak between 0.5 and 5 eV, but rises to 72 μm² per μm³ by 5 eV. The sphere's plasmon needs ε₁ near −3.5 and a small ε₂.", "From 0.72 eV to 1.15 eV, ε₁ is negative for one polarisation and positive for another, and that is the widest of several such stretches. But to count as hyperbolic it has to be larger in size than ε₂ in both, and no such range is 0.05 eV wide. Within that stretch it comes nearest at 0.92 eV, where ε is −9.4 + 45i along a, −9.3 + 52i along b and 8.1 + 40i along c."]}, "run_times": {"this_property": ["Our DFT code, r²SCAN single point with independent-particle optics (16 atoms, 144 k-points, 147 empty bands): 51 min on 16 vCPUs (AMD EPYC)."]}}